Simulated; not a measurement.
{"formula": "AgMg2AlSe4", "space_group": "I-42m", "property": "Bader charges", "method": {"name": "r²SCAN+rVV10, with Bader's analysis of the density", "program": "our DFT code", "known_error": "In our tests on over 100 crystals, our DFT code's and VASP's mean charges of an element differed by 0.01 e in the median, and by about 0.3 e at most, in perchlorates, where our DFT code's match a calculation with all the electrons."}, "notes": ["A Bader charge is not an oxidation state: in a salt it's usually smaller, and in an alloy it also counts how the atoms share the space.", "Our own script averages the atoms' charges, and gives any maximum of the density on a bond between two like atoms of a non-metal or metalloid to those atoms.", "The remaining notes are on the crystal's structure and ground state.", "r²SCAN+rVV10 puts Cu's and Ag's filled d levels too high, so such a compound's gap is typically 0.6 to 1.1 eV too narrow, and can close."], "structure": {"cell": {"a": 5.971, "c": 11.289}, "sites": [["Ag", "2a", 0, 0, 0], ["Mg", "4d", 0, 0.5, 0.25], ["Al", "2b", 0, 0, 0.5], ["Se", "8i", 0.2305, 0.2305, 0.3775]], "relaxed_in": "r²SCAN+rVV10", "starting_structure": "a calculated one from the Alexandria database"}, "values": {"mean_charges_e": {"Ag": 0.32, "Mg": 1.65, "Al": 2.24, "Se": -1.47}, "mean_basin_volumes_Å3": {"Ag": 24.0, "Mg": 6.8, "Al": 6.2, "Se": 39.4}}, "ground_state": {"method": "r²SCAN+rVV10", "program": "our DFT code", "energy_above_hull_meV_per_atom": 10, "magnetic_order": "none"}, "run_times": {"this_property": ["Our DFT code, r²SCAN+rVV10 single point with Bader charges (8 atoms, 200 k-points): 18 s on 4 vCPUs (AMD EPYC)."]}}